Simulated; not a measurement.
{"formula": "BaSrO2", "space_group": "R-3m", "property": "point defect", "of": {"defect": "Sr vacancy"}, "method": {"name": "r²SCAN supercell at one k-point, searched from several starting structures in PBEsol, corrected for its size, and set against HSE06's band edges", "program": "VASP 6.6.1, with our DFT code for the band edges and the permittivity, and pydefect 0.10.1 for the correction", "known_error": "This sort of defect wasn't checked systematically, but donors' levels deeper than 0.1 eV were 0.4 eV from measured ones on average, and anion vacancies' 0.6 eV, and localised holes were up to 0.8 eV too deep; formation energies were 0.5 eV off for Schottky and Frenkel pairs, nearly all in halides, and a like calculation of neutral oxygen vacancies was 0.8 eV off."}, "notes": ["Charges from +4 to −2 were calculated, in a supercell of 48 atoms whose images lie 10.0 Å apart. There, at one mean-value k-point, away from Γ, VASP relaxed 30 defect structures with PBEsol, and then, with r²SCAN, the best at each charge that the defect held. A relaxation stops, often at its first step in the second functional, once it is predicted to gain under 4 meV more in the first or 8 meV in the second, and that gain is counted. One that runs out of steps may have up to 50 meV left. The size correction (after Kumagai and Oba) uses a static permittivity of 28 to 29 by axis.", "The remaining notes are on the crystal's structure and ground state.", "The gap in r²SCAN is typically 20 to 30% too narrow, by our tests."], "caution": "Some of these results are doubtful; see the notes after them.", "structure": {"cell": {"a": 3.775, "c": 18.621}, "sites": [["Ba", "3a", 0, 0, 0], ["Sr", "3b", 0, 0, 0.5], ["O", "6c", 0, 0, 0.2448]], "relaxed_in": "r²SCAN", "starting_structure": "a calculated one from the Materials Project"}, "values": {"host_band_gap_eV": 4.0, "stable_charges": [0, -1, -2], "further_charges_may_be_stable": true, "transition_levels": [{"charges": "0/-1", "above_valence_band_eV": null, "below_conduction_band_eV": null}, {"charges": "-1/-2", "above_valence_band_eV": 1.04, "below_conduction_band_eV": 2.96}], "formation_energy_with_fermi_level_at_valence_band_top_eV": {"0": 3.62, "-1": 3.86, "-2": 4.89}, "formation_energy_with_fermi_level_in_mid_gap_eV": 0.89, "growth_for_these_energies": {"favours_the_defect": "most", "chemical_potentials_from_elements_at_0_K_eV": {"Sr": -4.85}, "in_equilibrium_with": ["the phases into which the crystal would decompose, in its place", "O₂ gas at 1000 K and 1 bar", "solid SrO from the Materials Project"]}, "opposite_growth": {"chemical_potentials_from_elements_at_0_K_eV": {"Sr": -0.49}, "in_equilibrium_with": ["the phases into which the crystal would decompose, in its place", "solid BaO from the Materials Project", "solid SrO from the Materials Project", "solid Ba₂O from our own calculations"], "adds_to_formation_energy_eV": 4.36}, "unpaired_electrons": {"0": 0, "-1": 1, "-2": 0}, "capture_of_a_carrier": {"charge_before": -1, "captures": "electron", "zero_phonon_line_eV": 2.96, "relaxation_energy_eV": 0.75, "mean_phonon_energy_meV": 35, "huang_rhys_factor": 21.2, "classical_barrier_to_nonradiative_capture_eV": 1.65, "emission_peak_if_radiative_eV": 2.22, "emission_width_at_300_K_eV": 0.5}}, "ground_state": {"method": "r²SCAN", "program": "our DFT code", "energy_above_hull_meV_per_atom": 23, "magnetic_order": "none"}, "notes_on_the_results": {"notes": ["Aligned by the mean electrostatic potential, HSE06's valence-band top lies 0.74 eV below r²SCAN's, and its conduction-band bottom 0.32 eV above r²SCAN's, whose gap is 2.94 eV with the supercell's settings. Unless it is said below, a deep level stays put while those edges move, so its depth changes by that edge's shift.", "The level (0/−1) isn't settled, since if the localised hole comes out too deep, it comes out too near the valence band. The crossing (0/−2) doesn't depend on that, and lies 0.64 eV above the valence-band top. At the level (−1/−2) the hole is localised on a single O (one with 3 Ba and 2 Sr neighbours), though it is at the point of spreading. Its energy is taken from the orbital that it empties, in the distorted cell with that orbital filled, since r²SCAN would spread it out, and moves with the valence-band top from r²SCAN to HSE06.", "At a charge of −2, its 6 nearest O (at first 2.62 Å away) move about 0.3 Å outwards. At a charge of 0, one O atom nearby moves 2.8 Å, into the empty site, and then has 1 O at 1.49 Å. At a charge of −1 the defect has the localised hole. 72% of its orbital is on one O, with 11% on another O and 8% on one Ba, up to 5.1 Å away. The first O's 3 bonds to Ba, of 2.53 to 2.70 Å, change by between −0.01 and +0.16 Å, and its 2 bonds to Sr, of 2.57 to 2.60 Å, lengthen by 0.08 Å.", "These energies put the crystal 23 meV per atom above its competing phases of other formulas, which is within the functional's error, so it is taken as level with them, which narrows the chemical potentials' range or fixes them.", "At a charge of −1 the defect can capture an electron from the conduction-band bottom, which frees 2.96 eV. The atoms then move, by 2.9 amu^½ Å in mass-weighted distance, and give 0.75 eV to phonons, so the emission peaks at 2.22 eV. Of that relaxation, 0.36 eV is the correction for the cell's size, mostly for the ions' polarisation beyond it. The motion and its forces are only those within the cell. By the forces that set off that motion, the phonons' mean energy is 35 meV, and so the Huang–Rhys factor is 21. That makes the band 0.38 eV wide at half its height in the cold, and 0.50 eV at 300 K. The two states' parabolas cross 1.7 eV up, which is the classical barrier to capture without light. Any error in HSE06's gap passes into these energies. Stiff modes rule the phonons' mean energy, so the Huang–Rhys factor is a lower bound. In our tests in GaN, this method's emission peaks were 0.15 to 0.9 eV too low.", "At a charge of 0 or above, the vacancy's holes can bond the anions around it in many ways. So further starting structures brought those anions together, or moved one towards the empty site. The most promising new structures, if any, were also relaxed in r²SCAN, and count where it finds them clearly lower. A still lower one isn't ruled out. At a charge of +3, r²SCAN's own state would be stable. It is left out, since this method can't put a further hole's energy on the same footing as the trapped first one's, so the defect may well turn positive.", "These further numbers aren't settled. A state at a charge of +3 isn't counted, since this method can't put a further, loosely held hole on the same footing as the trapped first one. If it is counted, then by r²SCAN's own states, at +4, +3, +2, +1, 0, −1 and −2, without the trapped one, (+3/0) lies 0.34 eV above the valence-band top. A carrier in a wide orbital is counted from its band edge there, and moves with it from r²SCAN to HSE06. The energy of so spread a hole depends on the cell. At its one k-point, the perfect crystal's highest filled level lies 0.11 eV below the valence-band top.", "With the Fermi level at the valence-band top, Ba on Sr's site and a distant vacancy of Ba together cost 1.2 eV less, so there this vacancy may turn into such a pair. By this method a hole also traps itself in the perfect crystal, by 0.42 eV, so no more than the rest of its depth binds it to the defect.", "These numbers aren't settled, and are only for information. Counted from the valence-band top, the runs put the level (0/−1) at 0.24 eV.", "O₂ is taken as no richer than at 1000 K and 1 bar, and all else is at 0 K. With the Fermi level less than 1.55 eV below the conduction-band bottom its energy is below zero, so it would form until it had pushed the Fermi level back.", "Only the nearest neighbours are listed, so longer bonds may be left out. HSE06 often makes so wide a gap too narrow, by a few tenths of an eV or, in the widest, by over 2 eV, so levels may lie further from one edge or both than is given, and one just inside the true gap may be missed. The edges' error also passes into the formation energies of charged states, and of those with a shallow or localised carrier.", "The remaining notes are on the crystal's structure and ground state.", "Learned potentials relaxed some other structures of this formula and put them higher, and DFT didn't calculate them, so one may still be lower."]}, "run_times": {"this_property": ["Our DFT code, r²SCAN single point (4 atoms, 108 k-points): 3 s on 4 vCPUs (Intel Xeon 6975P-C).", "Our DFT code, HSE06 single point (4 atoms, 64 k-points): 4 s on 16 vCPUs (AMD EPYC).", "Our DFT code, r²SCAN single point with band energies (4 atoms, 256 k-points, bands at 4 k-points): 4 s on 4 vCPUs (AMD EPYC 9R45).", "Our DFT code, r²SCAN DFPT Γ-point phonons, permittivity and Born charges with their ground state (4 atoms, 108 k-points, further k-points of its own for the field's response): 30 s on 4 vCPUs (Intel Xeon Platinum 8259CL).", "pydefect, finite-size charge corrections, 35 runs: 1 to 3 s each on 4 vCPUs, summing to 75 s.", "Its runs, timed or not, include those on the perfect crystal, and any on an element, but not those behind its hull of competing phases."]}}